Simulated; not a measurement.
{"formula": "Co7Ge4", "space_group": "P-6m2", "property": "magnetic ground state among collinear orders", "method": {"name": "r²SCAN", "program": "dft", "known_error": "On metals of V to Ni other than oxides and halides in our tests, it told rightly whether a magnet has a net moment or is an antiferromagnet in 82 of 96, made strong magnets' net moments 14% too large on average, and gave moments to 13 of 22 that have no magnetic order. Its competing phases and elements may have used one too. Put on one zero, their energies agreed within 0.13 meV per atom in nine of ten, but about one magnetic run in fifty ended in another state."}, "notes": ["The moments are spins alone, and a site's is that within a sphere whose radius is about 0.4 of its atom's shortest bond.", "A label such as Co1 counts that element's sites, in the structure's order.", "r²SCAN puts the magnetic metals Cr, Fe and Co too low in energy beside many of their compounds, so one that has been made can seem unstable, most of all where that element is among its competing phases.", "r²SCAN can give a metal moments that are too large, or that the real one lacks, and can choose the wrong order."], "caution": "Some of these results are doubtful; see the notes after them.", "structure": {"cell": {"a": 3.963, "c": 9.906}, "sites": [["Co", "1a", 0, 0, 0], ["Co", "2h", "1/3", "2/3", 0.1284], ["Co", "2h", "1/3", "2/3", 0.3818], ["Co", "2i", "2/3", "1/3", 0.2651], ["Ge", "1e", "2/3", "1/3", 0], ["Ge", "1f", "2/3", "1/3", 0.5], ["Ge", "2g", 0, 0, 0.242]], "relaxed_in": "r²SCAN", "starting_structure": "a calculated one from the Alexandria database"}, "values": {"magnetic_order": "antiferromagnetic", "kind_of_order_is_decided_in_this_method": false, "net_moment_μB_per_formula_unit": 0.0, "site_moments_μB": {"Co1": [0.2, -0.2], "Co2": [1.36, -1.36], "Co3": [1.87, -1.87], "Co4": [0.16, -0.16]}, "list_of_orders": [{"order": "the ground state's order (spins opposed in none of the Co3–Co3 pairs at 2.39 Å, 1/3 of the Co3–Co4 pairs at 2.53 Å, none of the Co2–Co3 pairs at 2.53 Å, none of the Co2–Co2 pairs at 2.61 Å and 1/3 of the Co1–Co2 pairs at 2.63 Å)", "energy_meV_per_magnetic_atom": -11.8}, {"order": "spins opposed in none of the Co3–Co3 pairs at 2.39 Å, none of the Co3–Co4 pairs at 2.53 Å, none of the Co2–Co3 pairs at 2.53 Å and all of the Co2–Co2 pairs at 2.61 Å (0.8 to 1.9 μB on only 6/7 of the Co)", "energy_meV_per_magnetic_atom": -0.3}, {"order": "parallel spins", "energy_meV_per_magnetic_atom": 0}, {"order": "spins opposed in all of the Co3–Co3 pairs at 2.39 Å, none of the Co3–Co4 pairs at 2.53 Å, none of the Co2–Co3 pairs at 2.53 Å and all of the Co2–Co2 pairs at 2.61 Å (0.8 to 1.6 μB on only 6/7 of the Co)", "energy_meV_per_magnetic_atom": 55}]}, "ground_state": {"method": "r²SCAN", "program": "dft", "energy_above_hull_meV_per_atom": 115}, "notes_on_the_results": {"notes": ["By their coarse meshes of k-points, the list's energies can be several meV off.", "The magnetic order is undecided, since the lowest states are too close to rank with confidence. One of them has a net moment of 6.7 μB per formula unit, and the values are for another. Spins are parallel out to 2.54 Å, and opposed in 2/3 of the Co2–Co2 pairs at 3.96 Å and in 2/3 of the Co3–Co3 pairs at 3.96 Å. That leaves out the Co atoms with smaller moments. The spins form alternating (100) layers, 3.4 Å apart.", "This is the lowest state found from 33 collinear starts. The list's distances and energies, per magnetic atom, are from rougher runs with fewer k-points, on the structure to which parallel spins first relaxed. With the two compared states relaxed and with the full k-points, this state lies 3.0 meV per magnetic atom below parallel spins. The list leaves out further states, from +24 up. The atoms that count as magnetic here are 4/7 of the Co.", "Parallel spins gain 18.7 meV per magnetic atom by a distortion that changes the crystal's symmetry, to which an opposed order led, and the comparison allows for that.", "In its magnetic order, a distortion strains the crystal by up to 0.8% and shifts atoms by up to 0.03 Å, which is averaged out in the structure that is given."]}}